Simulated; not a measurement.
{"formula": "Y6Al2SiS14", "space_group": "P3", "property": "lattice thermal conductivity", "of": {"temperature_K": 600}, "method": {"name": "the phonons' Boltzmann equation with three-phonon, four-phonon and isotope scattering, and wave-like tunnelling between branches, on forces from r²SCAN", "program": "The DFT code, phono3py 4.13 and FourPhonon 1.3, with our own scripts for the force constants", "known_error": "In our test of r²SCAN near 300 K on 7 crystals with such strongly damped phonons, it was typically a factor of 1.4 from the measured value, and mostly too low."}, "notes": ["The crystal is taken as perfectly ordered, and any mixing of its elements on one kind of site, as in a solid solution, would usually lower the conductivity, and greatly if their masses differ widely.", "The conductivity is a mean over directions, for the perfect lattice as it is at 0 K, whether or not that survives to this temperature.", "The force constants were fitted to the forces in 92 randomly displaced supercells, with Born charges found by perturbation theory with r²SCAN.", "The strongest bonds set the cubic forces' share, which says little of a loosely held atom.", "The carriers' medians are weighted by the heat that each mode carries, and that of the free path needn't be the product of the other two. These medians follow whichever modes still carry the heat, so more scattering can raise them.", "Branches are counted from the lowest at each wavevector.", "The phonons' mesh has 225 wavevectors, and a listed mode's share of the heat is that of all its equivalent wavevectors together. The modes nearest Γ also stand for the longer waves that the mesh misses, so their shares, and those of the lowest frequencies, depend on the mesh.", "Tunnelling between branches is in the conductivity, and is left out of the shares of the heat and of the medians.", "An element's sites are numbered in the order in which the structure lists them.", "Wavevectors q are in the reciprocal axes of the conventional cell.", "The remaining notes are on the crystal's structure and ground state.", "The gap in r²SCAN is typically 20 to 30% too narrow, by our tests."], "caution": "Some of these results are doubtful; see the notes after them.", "structure": {"cell": {"a": 9.699, "c": 5.924}, "sites": [["Y", "3d", 0.1132, 0.2986, 0], ["Y", "3d", 0.4729, 0.4383, 0.513], ["Al", "1a", 0, 0, 0.5845], ["Al", "1b", "1/3", "2/3", 0.6898], ["Si", "1c", "2/3", "1/3", 0.0895], ["S", "1a", 0, 0, 0.2114], ["S", "1c", "2/3", "1/3", 0.7319], ["S", "3d", 0.0981, 0.5684, 0.9243], ["S", "3d", 0.1862, 0.4243, 0.4586], ["S", "3d", 0.2417, 0.146, 0.7403], ["S", "3d", 0.4373, 0.1893, 0.2344]], "relaxed_in": "r²SCAN", "starting_structure": "a calculated one from the Materials Project"}, "values": {"conductivity_W_per_m_K": 1.0, "conductivity_by_axis_W_per_m_K": {"a": 1.0, "b": 1.0, "c": 1.1}, "isotopically_pure_conductivity_W_per_m_K": 1.0, "conductivity_in_100_nm_grains_W_per_m_K": 0.9, "conductivity_by_axis_within_one_100_nm_grain_W_per_m_K": {"a": 0.89, "b": 0.89, "c": 0.94}, "frequency_below_which_heat_is_carried_in_100_nm_grains_cm-1": {"50%": 45, "90%": 106}, "percent_of_heat_by_the_lowest_three_branches_in_100_nm_grains": 78, "lattice_thermal_diffusivity_mm2_per_s": 0.54, "isochoric_heat_capacity_MJ_per_m3_K": 1.91, "heat_carriers": {"median_free_path_nm": 15, "median_speed_km_per_s": 3.0, "median_lifetime_ps": 4.9, "percent_of_heat_capacity_that_carries_half_the_heat": 0.36}, "frequency_below_which_heat_is_carried_cm-1": {"50%": 44, "90%": 93}, "percent_of_heat_by_frequency_cm-1": {"0 to 40": 42, "40 to 60": 38, "60 to 80": 6, "80 to 100": 5, "100 to 120": 2, "120 to 140": 1, "140 to 160": 1, "over 160": 5}, "percent_of_heat_by_branch": {"1": 27, "2": 30, "3": 25, "4": 3, "5": 2, "6": 2, "7 to 69": 12}, "modes_that_carry_the_most_heat": [{"branch": 3, "at": "q = (1/5, 0, 0)", "equivalent_wavevectors": 6, "frequency_cm-1": 45, "speed_km_per_s": 5.1, "lifetime_ps": 5.7, "percent_of_heat": 9.5}, {"branch": 2, "at": "q = (1/5, 0, 0)", "equivalent_wavevectors": 6, "frequency_cm-1": 27, "speed_km_per_s": 3.3, "lifetime_ps": 11, "percent_of_heat": 7.7}, {"branch": 3, "at": "q = (0, 0, 1/9)", "equivalent_wavevectors": 2, "frequency_cm-1": 31, "speed_km_per_s": 4.8, "lifetime_ps": 16, "percent_of_heat": 6.0}, {"branch": 1, "at": "q = (1/5, 0, 0)", "equivalent_wavevectors": 6, "frequency_cm-1": 25, "speed_km_per_s": 3.1, "lifetime_ps": 8.7, "percent_of_heat": 5.5}, {"branch": 2, "at": "q = (0, 1/5, 1/9)", "equivalent_wavevectors": 6, "frequency_cm-1": 35, "speed_km_per_s": 3.3, "lifetime_ps": 8.6, "percent_of_heat": 4.8}, {"branch": 3, "at": "q = (1/5, 0, 1/9)", "equivalent_wavevectors": 6, "frequency_cm-1": 58, "speed_km_per_s": 5.1, "lifetime_ps": 3.2, "percent_of_heat": 4.4}, {"branch": 3, "at": "q = (0, 1/5, 1/9)", "equivalent_wavevectors": 6, "frequency_cm-1": 55, "speed_km_per_s": 4.9, "lifetime_ps": 2.9, "percent_of_heat": 3.6}, {"branch": 1, "at": "q = (0, 1/5, 1/9)", "equivalent_wavevectors": 6, "frequency_cm-1": 26, "speed_km_per_s": 2.6, "lifetime_ps": 9.9, "percent_of_heat": 3.6}], "heat_capacity_weighted_anharmonic_linewidth_percent_of_frequency": 5.1, "cubic_forces_at_classical_thermal_displacements_percent_of_harmonic": 23, "four_phonon_percent_of_heat_carrying_phonons_scattering": 12, "tunnelling_percent_of_conductivity": 34}, "ground_state": {"method": "r²SCAN", "program": "dft", "energy_above_hull_meV_per_atom": 5, "magnetic_order": "none"}, "notes_on_the_results": {"notes": ["The conductivity would be 10% higher without four-phonon scattering, and unchanged in the relaxation-time approximation.", "Our own correction for the longest sound waves, which phono3py's mesh samples poorly, gives 15% of the conductivity.", "The grains' walls are taken to scatter every phonon. The conductivity in grains includes 0.35 W/(m K) of tunnelling, which was calculated again with the walls' scattering added to the modes' widths. The values by axis within one grain include tunnelling.", "Tunnelling isn't calculated again for the mean values without four-phonon scattering and with one isotope of each element, but is held at 0.35 W/(m K).", "By the fitted force constants, the lowest optical mode at Γ is 63 cm⁻¹, moving the atoms mostly perpendicular to c, with 77% of its kinetic energy on Y (39% on Y1 and 38% on Y2) and 22% on S; and the lowest mode of the waves that double the cell, at M, is 54 cm⁻¹, moving the atoms mostly perpendicular to c, with 62% of its kinetic energy on Y (38% on Y1 and 24% on Y2) and 33% on S (10% on S5). A mode can be low because its atoms are heavy, so these shares needn't show which atom is held most loosely.", "At 600 K its phonons are strongly damped. Heat then also shifts their frequencies, which is left out, and can change the value by a third or more.", "A separate calculation of its harmonic spectrum, by frozen waves, found no imaginary mode at its own wavevectors."]}, "run_times": {"this_property": ["Drawing of randomly displaced supercells: 3 s on 4 vCPUs (AMD EPYC).", "r²SCAN single point, 96 runs: from 9 s (69 atoms, 3 k-points) to 50 s (115 atoms, 9 k-points) on 16 vCPUs (AMD EPYC), summing to 33 min.", "r²SCAN DFPT permittivity and Born charges with their ground state (23 atoms, 24 k-points, further k-points of its own for the field's response): 22 s on 16 vCPUs (AMD EPYC).", "phono3py and FourPhonon, phonon Boltzmann transport with three-phonon scattering and randomly sampled four-phonon processes, after a fit of force constants to given forces (23 atoms, 225 three-phonon q-points): 5.4 min on 16 vCPUs (AMD EPYC).", "Together these used 10 vCPU-hours."]}}